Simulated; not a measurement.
{"formula": "ScPd5B", "space_group": "P4/mmm", "property": "Bader charges", "method": {"name": "r²SCAN, with Bader's analysis of the density", "program": "our DFT code", "known_error": "In our tests on over 100 crystals, our DFT code's and VASP's mean charges of an element differed by 0.01 e in the median, and by about 0.3 e at most, in perchlorates, where our DFT code's match a calculation with all the electrons."}, "notes": ["Sites are numbered by element in the order of the structure's list, and are given only where an element's atoms differ by 0.05 e or more.", "A Bader charge is not an oxidation state: in a salt it's usually smaller, and in an alloy it also counts how the atoms share the space.", "Our own script averages the atoms' charges, and gives any maximum of the density on a bond between two like atoms of a non-metal or metalloid to those atoms.", "Electrons between the atoms, as in an electride, count as an atom's unless the density has a maximum there."], "structure": {"cell": {"a": 3.821, "c": 6.852}, "sites": [["Sc", "1a", 0, 0, 0], ["Pd", "1c", 0.5, 0.5, 0], ["Pd", "4i", 0, 0.5, 0.3068], ["B", "1d", 0.5, 0.5, 0.5]], "relaxed_in": "r²SCAN", "starting_structure": "a calculated one from the Alexandria database"}, "values": {"mean_charges_e": {"Sc": 1.65, "Pd": -0.34, "B": 0.07}, "charges_of_unlike_sites_e": {"Pd1": -0.61, "Pd2": -0.28}, "mean_basin_volumes_Å3": {"Sc": 9.7, "Pd": 16.5, "B": 7.9}}, "ground_state": {"method": "r²SCAN", "program": "our DFT code", "energy_above_hull_meV_per_atom": 61, "magnetic_order": "none"}, "run_times": {"this_property": ["Our DFT code, r²SCAN single point with Bader charges (7 atoms, 810 k-points): 18 s on 4 vCPUs (Intel Xeon)."]}}